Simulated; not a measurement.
{"series": "A free film of TiO2, 6 layers of cations thick, with 4 in each, at its crystal's own lattice, doped with 1 × (1 Ca for Ti and 1 O vacancy) in the cell", "what_changes": "the phase and its face", "about": "These values are gathered from the members' own records, and the series may have further members that aren't given here. A pair of members is compared in the methods that have both. The methods disagree on it if two put it in opposite orders, each by more than any stated margin, and it's otherwise too close to tell if one is within that margin. Signs are counted likewise. A percentage is null where the mean size is within the margin. Agreement between methods doesn't show that they're right.", "quantities": [{"quantity": "the segregation energy from the middle to the top layer, in eV for each atom of the first-named dopant", "methods_and_checks": ["Single points, in VASP unless another code is named, on r²SCAN+rVV10 structures that the learned potential PET-MAD searched, at 0 K with static nuclei. One-shot HSE06 is HSE06's energy and levels on r²SCAN+rVV10's orbitals, without self-consistency. Each member is in the lowest form that was found to keep its phase and its dopants' depth, and their sites in those needn't be alike. r²SCAN+rVV10's segregation energies, against 4 estimated from annealed surfaces (Y in ZrO2 and Al2O3, Ca in MgO and Mg in Al2O3): 143% off on average (our mark is 50%), and 3 are too large in size; 4 of 4 have the right sign. This missed our marks. Their trends across dopants, and the solution energies, are unchecked. A search with twice the effort, from another seed, found a lower form, by over 0.05 eV a cell, in 3 of 35 of the dopants' depths that keep their phase. The largest gain was 1.05 eV a cell, or 70% of their mean solution energy."], "members": [{"member": "anatase (I4₁/amd), (101)", "r²SCAN+rVV10": -1.229, "r²SCAN": -1.083, "PBEsol": -0.96, "LDA": -1.14, "one-shot HSE06": -0.959}, {"member": "rutile (P4₂/mnm), (110)", "note": "Its record lists doubts. With the dopants in the second layer, the O vacancy has ended at or partly at the top face, so the values there include its own segregation.", "r²SCAN+rVV10": -1.487, "r²SCAN": -1.412, "PBEsol": -1.248, "LDA": -1.323, "one-shot HSE06": -1.423}], "agreement": {"margin": 0.03, "all methods": {"on_each_member's_sign": {"agree": 2, "disagree": 0}, "on_each_pair's_order": {"agree": 1, "disagree": 0}}, "r²SCAN against r²SCAN+rVV10": {"on_each_member's_sign": {"agree": 2, "disagree": 0}, "on_each_pair's_order": {"agree": 1, "disagree": 0}, "mean_difference": 0.111, "mean_absolute_difference_as_percent_of_the_mean_size": 8.1, "mean_absolute_difference_in_changes_between_members_as_percent_of_their_mean_size": 27.5}, "PBEsol against r²SCAN+rVV10": {"on_each_member's_sign": {"agree": 2, "disagree": 0}, "on_each_pair's_order": {"agree": 1, "disagree": 0}, "mean_difference": 0.254, "mean_absolute_difference_as_percent_of_the_mean_size": 18.7, "mean_absolute_difference_in_changes_between_members_as_percent_of_their_mean_size": 11.6}, "LDA against r²SCAN+rVV10": {"on_each_member's_sign": {"agree": 2, "disagree": 0}, "on_each_pair's_order": {"agree": 1, "disagree": 0}, "mean_difference": 0.127, "mean_absolute_difference_as_percent_of_the_mean_size": 9.3, "mean_absolute_difference_in_changes_between_members_as_percent_of_their_mean_size": 29.1}, "one-shot HSE06 against r²SCAN+rVV10": {"on_each_member's_sign": {"agree": 2, "disagree": 0}, "on_each_pair's_order": {"agree": 1, "disagree": 0}, "mean_difference": 0.167, "mean_absolute_difference_as_percent_of_the_mean_size": 12.3, "mean_absolute_difference_in_changes_between_members_as_percent_of_their_mean_size": 79.8}}}, {"quantity": "the segregation energy from the middle to the second layer, in eV for each atom of the first-named dopant", "methods_and_checks": ["Single points, in VASP unless another code is named, on r²SCAN+rVV10 structures that the learned potential PET-MAD searched, at 0 K with static nuclei. One-shot HSE06 is HSE06's energy and levels on r²SCAN+rVV10's orbitals, without self-consistency. Each member is in the lowest form that was found to keep its phase and its dopants' depth, and their sites in those needn't be alike. r²SCAN+rVV10's segregation energies, against 4 estimated from annealed surfaces (Y in ZrO2 and Al2O3, Ca in MgO and Mg in Al2O3): 143% off on average (our mark is 50%), and 3 are too large in size; 4 of 4 have the right sign. This missed our marks. Their trends across dopants, and the solution energies, are unchecked. A search with twice the effort, from another seed, found a lower form, by over 0.05 eV a cell, in 3 of 35 of the dopants' depths that keep their phase. The largest gain was 1.05 eV a cell, or 70% of their mean solution energy."], "members": [{"member": "anatase (I4₁/amd), (101)", "r²SCAN+rVV10": -0.062, "r²SCAN": -0.052, "PBEsol": -0.054, "LDA": -0.084, "one-shot HSE06": -0.07}, {"member": "rutile (P4₂/mnm), (110)", "note": "Its record lists doubts. With the dopants in the second layer, the O vacancy has ended at or partly at the top face, so the values there include its own segregation.", "r²SCAN+rVV10": 0.093, "r²SCAN": 0.02, "PBEsol": -0.041, "LDA": 0.184, "one-shot HSE06": -0.13}], "agreement": {"margin": 0.03, "all methods": {"on_each_member's_sign": {"agree": 1, "disagree": 1}, "on_each_pair's_order": {"agree": 0, "disagree": 1}}, "r²SCAN against r²SCAN+rVV10": {"on_each_member's_sign": {"agree": 1, "disagree": 0, "too_close_to_tell": 1}, "on_each_pair's_order": {"agree": 1, "disagree": 0}, "mean_difference": -0.0315, "mean_absolute_difference_as_percent_of_the_mean_size": 53.5, "mean_absolute_difference_in_changes_between_members_as_percent_of_their_mean_size": 53.5}, "PBEsol against r²SCAN+rVV10": {"on_each_member's_sign": {"agree": 1, "disagree": 1}, "on_each_pair's_order": {"agree": 0, "disagree": 0, "too_close_to_tell": 1}, "mean_difference": -0.063, "mean_absolute_difference_as_percent_of_the_mean_size": 91.6, "mean_absolute_difference_in_changes_between_members_as_percent_of_their_mean_size": 91.6}, "LDA against r²SCAN+rVV10": {"on_each_member's_sign": {"agree": 2, "disagree": 0}, "on_each_pair's_order": {"agree": 1, "disagree": 0}, "mean_difference": 0.0345, "mean_absolute_difference_as_percent_of_the_mean_size": 72.9, "mean_absolute_difference_in_changes_between_members_as_percent_of_their_mean_size": 72.9}, "one-shot HSE06 against r²SCAN+rVV10": {"on_each_member's_sign": {"agree": 1, "disagree": 1}, "on_each_pair's_order": {"agree": 0, "disagree": 1}, "mean_difference": -0.116, "mean_absolute_difference_as_percent_of_the_mean_size": 149.0, "mean_absolute_difference_in_changes_between_members_as_percent_of_their_mean_size": 138.7}}}, {"quantity": "the segregation energy from the second to the top layer, in eV for each atom of the first-named dopant", "methods_and_checks": ["Single points, in VASP unless another code is named, on r²SCAN+rVV10 structures that the learned potential PET-MAD searched, at 0 K with static nuclei. One-shot HSE06 is HSE06's energy and levels on r²SCAN+rVV10's orbitals, without self-consistency. Each member is in the lowest form that was found to keep its phase and its dopants' depth, and their sites in those needn't be alike. r²SCAN+rVV10's segregation energies, against 4 estimated from annealed surfaces (Y in ZrO2 and Al2O3, Ca in MgO and Mg in Al2O3): 143% off on average (our mark is 50%), and 3 are too large in size; 4 of 4 have the right sign. This missed our marks. Their trends across dopants, and the solution energies, are unchecked. A search with twice the effort, from another seed, found a lower form, by over 0.05 eV a cell, in 3 of 35 of the dopants' depths that keep their phase. The largest gain was 1.05 eV a cell, or 70% of their mean solution energy."], "members": [{"member": "anatase (I4₁/amd), (101)", "r²SCAN+rVV10": -1.167, "r²SCAN": -1.031, "PBEsol": -0.906, "LDA": -1.057, "one-shot HSE06": -0.889}, {"member": "rutile (P4₂/mnm), (110)", "note": "Its record lists doubts. With the dopants in the second layer, the O vacancy has ended at or partly at the top face, so the values there include its own segregation.", "r²SCAN+rVV10": -1.58, "r²SCAN": -1.433, "PBEsol": -1.208, "LDA": -1.507, "one-shot HSE06": -1.293}], "agreement": {"margin": 0.03, "all methods": {"on_each_member's_sign": {"agree": 2, "disagree": 0}, "on_each_pair's_order": {"agree": 1, "disagree": 0}}, "r²SCAN against r²SCAN+rVV10": {"on_each_member's_sign": {"agree": 2, "disagree": 0}, "on_each_pair's_order": {"agree": 1, "disagree": 0}, "mean_difference": 0.142, "mean_absolute_difference_as_percent_of_the_mean_size": 10.3, "mean_absolute_difference_in_changes_between_members_as_percent_of_their_mean_size": 2.7}, "PBEsol against r²SCAN+rVV10": {"on_each_member's_sign": {"agree": 2, "disagree": 0}, "on_each_pair's_order": {"agree": 1, "disagree": 0}, "mean_difference": 0.317, "mean_absolute_difference_as_percent_of_the_mean_size": 23.0, "mean_absolute_difference_in_changes_between_members_as_percent_of_their_mean_size": 26.9}, "LDA against r²SCAN+rVV10": {"on_each_member's_sign": {"agree": 2, "disagree": 0}, "on_each_pair's_order": {"agree": 1, "disagree": 0}, "mean_difference": 0.0915, "mean_absolute_difference_as_percent_of_the_mean_size": 6.7, "mean_absolute_difference_in_changes_between_members_as_percent_of_their_mean_size": 9.0}, "one-shot HSE06 against r²SCAN+rVV10": {"on_each_member's_sign": {"agree": 2, "disagree": 0}, "on_each_pair's_order": {"agree": 1, "disagree": 0}, "mean_difference": 0.283, "mean_absolute_difference_as_percent_of_the_mean_size": 20.6, "mean_absolute_difference_in_changes_between_members_as_percent_of_their_mean_size": 2.2}}}, {"quantity": "the solution energy in the middle, against the dopants' and the host's own compounds, in eV for each atom of the first-named dopant", "methods_and_checks": ["Single points, in VASP unless another code is named, on r²SCAN+rVV10 structures that the learned potential PET-MAD searched, at 0 K with static nuclei. One-shot HSE06 is HSE06's energy and levels on r²SCAN+rVV10's orbitals, without self-consistency. Each member is in the lowest form that was found to keep its phase and its dopants' depth, and their sites in those needn't be alike. r²SCAN+rVV10's segregation energies, against 4 estimated from annealed surfaces (Y in ZrO2 and Al2O3, Ca in MgO and Mg in Al2O3): 143% off on average (our mark is 50%), and 3 are too large in size; 4 of 4 have the right sign. This missed our marks. Their trends across dopants, and the solution energies, are unchecked. A search with twice the effort, from another seed, found a lower form, by over 0.05 eV a cell, in 3 of 35 of the dopants' depths that keep their phase. The largest gain was 1.05 eV a cell, or 70% of their mean solution energy."], "members": [{"member": "anatase (I4₁/amd), (101)", "r²SCAN+rVV10": 1.554, "r²SCAN": 1.402, "PBEsol": 1.273, "LDA": 1.446, "one-shot HSE06": 1.259}, {"member": "rutile (P4₂/mnm), (110)", "note": "Its record lists doubts. With the dopants in the second layer, the O vacancy has ended at or partly at the top face, so the values there include its own segregation.", "r²SCAN+rVV10": 1.58, "r²SCAN": 1.498, "PBEsol": 1.311, "LDA": 1.363, "one-shot HSE06": 1.416}], "agreement": {"margin": 0.03, "all methods": {"on_each_member's_sign": {"agree": 2, "disagree": 0}, "on_each_pair's_order": {"agree": 0, "disagree": 1}}, "r²SCAN against r²SCAN+rVV10": {"on_each_member's_sign": {"agree": 2, "disagree": 0}, "on_each_pair's_order": {"agree": 0, "disagree": 0, "too_close_to_tell": 1}, "mean_difference": -0.117, "mean_absolute_difference_as_percent_of_the_mean_size": 7.5, "mean_absolute_difference_in_changes_between_members_as_percent_of_their_mean_size": null}, "PBEsol against r²SCAN+rVV10": {"on_each_member's_sign": {"agree": 2, "disagree": 0}, "on_each_pair's_order": {"agree": 0, "disagree": 0, "too_close_to_tell": 1}, "mean_difference": -0.275, "mean_absolute_difference_as_percent_of_the_mean_size": 17.5, "mean_absolute_difference_in_changes_between_members_as_percent_of_their_mean_size": null}, "LDA against r²SCAN+rVV10": {"on_each_member's_sign": {"agree": 2, "disagree": 0}, "on_each_pair's_order": {"agree": 0, "disagree": 0, "too_close_to_tell": 1}, "mean_difference": -0.163, "mean_absolute_difference_as_percent_of_the_mean_size": 10.4, "mean_absolute_difference_in_changes_between_members_as_percent_of_their_mean_size": null}, "one-shot HSE06 against r²SCAN+rVV10": {"on_each_member's_sign": {"agree": 2, "disagree": 0}, "on_each_pair's_order": {"agree": 0, "disagree": 0, "too_close_to_tell": 1}, "mean_difference": -0.23, "mean_absolute_difference_as_percent_of_the_mean_size": 14.6, "mean_absolute_difference_in_changes_between_members_as_percent_of_their_mean_size": null}}}, {"quantity": "the solution energy in the top layer, against the dopants' and the host's own compounds, in eV for each atom of the first-named dopant", "methods_and_checks": ["Single points, in VASP unless another code is named, on r²SCAN+rVV10 structures that the learned potential PET-MAD searched, at 0 K with static nuclei. One-shot HSE06 is HSE06's energy and levels on r²SCAN+rVV10's orbitals, without self-consistency. Each member is in the lowest form that was found to keep its phase and its dopants' depth, and their sites in those needn't be alike. r²SCAN+rVV10's segregation energies, against 4 estimated from annealed surfaces (Y in ZrO2 and Al2O3, Ca in MgO and Mg in Al2O3): 143% off on average (our mark is 50%), and 3 are too large in size; 4 of 4 have the right sign. This missed our marks. Their trends across dopants, and the solution energies, are unchecked. A search with twice the effort, from another seed, found a lower form, by over 0.05 eV a cell, in 3 of 35 of the dopants' depths that keep their phase. The largest gain was 1.05 eV a cell, or 70% of their mean solution energy."], "members": [{"member": "anatase (I4₁/amd), (101)", "r²SCAN+rVV10": 0.326, "r²SCAN": 0.32, "PBEsol": 0.313, "LDA": 0.306, "one-shot HSE06": 0.3}, {"member": "rutile (P4₂/mnm), (110)", "note": "Its record lists doubts. With the dopants in the second layer, the O vacancy has ended at or partly at the top face, so the values there include its own segregation.", "r²SCAN+rVV10": 0.093, "r²SCAN": 0.086, "PBEsol": 0.063, "LDA": 0.04, "one-shot HSE06": -0.007}], "agreement": {"margin": 0.03, "all methods": {"on_each_member's_sign": {"agree": 1, "disagree": 0, "too_close_to_tell": 1}, "on_each_pair's_order": {"agree": 1, "disagree": 0}}, "r²SCAN against r²SCAN+rVV10": {"on_each_member's_sign": {"agree": 2, "disagree": 0}, "on_each_pair's_order": {"agree": 1, "disagree": 0}, "mean_difference": -0.0065, "mean_absolute_difference_as_percent_of_the_mean_size": 3.1, "mean_absolute_difference_in_changes_between_members_as_percent_of_their_mean_size": 0.4}, "PBEsol against r²SCAN+rVV10": {"on_each_member's_sign": {"agree": 2, "disagree": 0}, "on_each_pair's_order": {"agree": 1, "disagree": 0}, "mean_difference": -0.0215, "mean_absolute_difference_as_percent_of_the_mean_size": 10.3, "mean_absolute_difference_in_changes_between_members_as_percent_of_their_mean_size": 7.3}, "LDA against r²SCAN+rVV10": {"on_each_member's_sign": {"agree": 2, "disagree": 0}, "on_each_pair's_order": {"agree": 1, "disagree": 0}, "mean_difference": -0.0365, "mean_absolute_difference_as_percent_of_the_mean_size": 17.4, "mean_absolute_difference_in_changes_between_members_as_percent_of_their_mean_size": 14.2}, "one-shot HSE06 against r²SCAN+rVV10": {"on_each_member's_sign": {"agree": 1, "disagree": 0, "too_close_to_tell": 1}, "on_each_pair's_order": {"agree": 1, "disagree": 0}, "mean_difference": -0.063, "mean_absolute_difference_as_percent_of_the_mean_size": 30.1, "mean_absolute_difference_in_changes_between_members_as_percent_of_their_mean_size": 31.8}}}, {"quantity": "the change in the top's vacuum level over the bottom's, with the dopants in the top layer, in eV", "methods_and_checks": ["Single points, in VASP unless another code is named, on r²SCAN+rVV10 structures that the learned potential PET-MAD searched, at 0 K with static nuclei. One-shot HSE06 is HSE06's energy and levels on r²SCAN+rVV10's orbitals, without self-consistency. Each member is in the lowest form that was found to keep its phase and its dopants' depth, and their sites in those needn't be alike. It hasn't been checked against measurements. A search with twice the effort, from another seed, found a lower form, by over 0.05 eV a cell, in 3 of 35 of the dopants' depths that keep their phase. The largest gain was 1.05 eV a cell, or 70% of their mean solution energy. A doped film often has several nearly tied forms, and which is lowest can change the vacuum's step by 1 eV, or as much as its whole size."], "members": [{"member": "anatase (I4₁/amd), (101)", "r²SCAN+rVV10": -1.49, "r²SCAN": -1.5, "PBEsol": -1.44, "LDA": -1.44}, {"member": "rutile (P4₂/mnm), (110)", "note": "Its record lists doubts. With the dopants in the second layer, the O vacancy has ended at or partly at the top face, so the values there include its own segregation.", "r²SCAN+rVV10": -1.03, "r²SCAN": -1.03, "PBEsol": -0.96, "LDA": -0.95}], "agreement": {"margin": 0.05, "all methods": {"on_each_member's_sign": {"agree": 2, "disagree": 0}, "on_each_pair's_order": {"agree": 1, "disagree": 0}}, "r²SCAN against r²SCAN+rVV10": {"on_each_member's_sign": {"agree": 2, "disagree": 0}, "on_each_pair's_order": {"agree": 1, "disagree": 0}, "mean_difference": -0.005, "mean_absolute_difference_as_percent_of_the_mean_size": 0.4, "mean_absolute_difference_in_changes_between_members_as_percent_of_their_mean_size": 2.2}, "PBEsol against r²SCAN+rVV10": {"on_each_member's_sign": {"agree": 2, "disagree": 0}, "on_each_pair's_order": {"agree": 1, "disagree": 0}, "mean_difference": 0.06, "mean_absolute_difference_as_percent_of_the_mean_size": 4.8, "mean_absolute_difference_in_changes_between_members_as_percent_of_their_mean_size": 4.3}, "LDA against r²SCAN+rVV10": {"on_each_member's_sign": {"agree": 2, "disagree": 0}, "on_each_pair's_order": {"agree": 1, "disagree": 0}, "mean_difference": 0.065, "mean_absolute_difference_as_percent_of_the_mean_size": 5.2, "mean_absolute_difference_in_changes_between_members_as_percent_of_their_mean_size": 6.5}}}]}